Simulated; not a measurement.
{"formula": "C8H7N3O", "space_group": "P2_1/c", "property": "orbital make-up of the electronic states", "method": {"name": "r²SCAN+rVV10, with Löwdin's projections of the states", "program": "our DFT code", "known_error": "In our tests on 61 crystals, our DFT code and VASP agreed within 0.05 eV on a centre and 1 point on a share nine times in ten, but another choice of orbitals often changes a share by 10 to 60% of itself, and typically moves a centre by 0.1 eV, or by 0.3 for an early metal's d and 0.7 for a metal's p."}, "notes": ["Our DFT code projects the states on free atoms' orbitals, made orthogonal by Löwdin's method, and our own script averages over energy, so counts and shares are approximate.", "A shell's centre is the mean energy of the middle 80% of its filled states, over all its element's atoms, and its marks are the means around their 10% and 90% points. Its count includes its share of the bonds, so a formally empty shell has one too.", "Energies are from the valence-band top, and states are counted down to −12 eV. A shell may have gaps between its marks, so its centre is a mean and needn't be a level. Weight in a distant band can pull a mark far out, and the centre too.", "The shares of the highest filled and the lowest empty state are means over any states that are degenerate with them. Those within 0.3 eV can differ, since a flatter band nearby can outweigh that state.", "The rest of the states lies in shells that aren't named, such as most elements' outer s, or in no orbital, as between the atoms.", "The remaining notes are on the crystal's structure and ground state.", "In a crystal of molecules, the gap in r²SCAN+rVV10 was typically 35 to 45% narrower than by G₀W₀ in our tests."], "caution": "Some of these results are doubtful; see the notes after them.", "values": {"filled_shells": {"C 2p": {"electrons_per_atom": 2.7, "centre_eV": -5.33, "lower_mark_eV": -10.2, "upper_mark_eV": -1.2}, "H 1s": {"electrons_per_atom": 0.7, "centre_eV": -6.77, "lower_mark_eV": -10.7, "upper_mark_eV": -3.8}, "O 2p": {"electrons_per_atom": 4.7, "centre_eV": -4.79, "lower_mark_eV": -9.3, "upper_mark_eV": -1.2}, "N 2p": {"electrons_per_atom": 3.4, "centre_eV": -5.2, "lower_mark_eV": -11.0, "upper_mark_eV": -1.9}}, "shares_within_0.3_eV_of_the_valence_band_top_percent": {"C 2p": 71, "O 2p": 21, "N 2p": 7, "the rest": 1}, "shares_within_0.3_eV_of_the_conduction_band_bottom_percent": {"C 2p": 70, "N 2p": 22, "O 2p": 2, "H 1s": 1, "the rest": 6}, "shares_of_the_highest_filled_state_percent": {"C 2p": 71, "O 2p": 20, "N 2p": 8, "the rest": 1}, "shares_of_the_lowest_empty_state_percent": {"C 2p": 62, "N 2p": 29, "O 2p": 2, "H 1s": 1, "the rest": 6}}, "structure": {"cell": {"a": 5.637, "b": 6.907, "c": 18.557, "beta": 102.61}, "sites": [["C", "4e", 0.0288, 0.1999, 0.1812], ["C", "4e", 0.0829, 0.7201, 0.0435], ["C", "4e", 0.0948, 0.1626, 0.2565], ["C", "4e", 0.1868, 0.1526, 0.136], ["C", "4e", 0.2791, 0.2458, 0.016], ["C", "4e", 0.3206, 0.0791, 0.2866], ["C", "4e", 0.4082, 0.0627, 0.1651], ["C", "4e", 0.4742, 0.0272, 0.2401], ["H", "4e", 0.0264, 0.7039, 0.2081], ["H", "4e", 0.1423, 0.7303, 0.8423], ["H", "4e", 0.2383, 0.6867, 0.0873], ["H", "4e", 0.2878, 0.1054, 0.389], ["H", "4e", 0.3538, 0.0411, 0.7362], ["H", "4e", 0.4752, 0.256, 0.5333], ["H", "4e", 0.4711, 0.5204, 0.3704], ["O", "4e", 0.3988, 0.0444, 0.3593], ["N", "4e", 0.107, 0.7247, 0.4774], ["N", "4e", 0.1271, 0.2033, 0.0602], ["N", "4e", 0.1511, 0.2061, 0.4496]], "relaxed_in": "r²SCAN+rVV10", "starting_structure": "a measured one from the Crystallography Open Database"}, "ground_state": {"method": "r²SCAN+rVV10", "program": "our DFT code", "energy_above_hull_meV_per_atom": 235, "magnetic_order": "none"}, "notes_on_the_results": {"notes": ["What a shell has below the lowest energy that is counted, as in the 2s bands of N, O and F, is left out, so its count can be short. That limit may run through a band here, so the marks and centres of C 2p, H 1s and N 2p may depend on it.", "The remaining notes are on the crystal's structure and ground state.", "Its volume ends 7% smaller than in the measured structure from which it began. The calculation leaves out thermal and zero-point expansion."]}, "run_times": {"this_property": ["Our DFT code, r²SCAN+rVV10 single point with density of states (76 atoms, 60 k-points, 240-point k-mesh for the density of states): 96 s on 16 vCPUs (AMD EPYC)."]}}